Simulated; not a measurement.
{"title": "Selective deposition: HfCl₄ [hafnium tetrachloride] on a layer of the inhibitor Hthd [2,2,6,6-tetramethyl-3,5-heptanedione (enol)] on bare Cu(111)", "layer": {"each_molecule_binds_by": "Hthd → C₁₁H₁₉O₂* + ½ H₂", "molecules_in_the_full_cell": 2, "molecules_per_nm2": 1.3, "note": "The layer is taken as given here, whether or not it would form and last at a process's temperature."}, "notation": "A star marks what is bound to the surface, and an inhibitor's group is written as its formula in square brackets.", "series": [{"series": "Selective deposition: HfCl₄ [hafnium tetrachloride] on a layer of Hthd [2,2,6,6-tetramethyl-3,5-heptanedione (enol)] on each surface", "what_changes": "the surface"}, {"series": "Selective deposition: each precursor on a layer of Hthd [2,2,6,6-tetramethyl-3,5-heptanedione (enol)] on bare Cu(111)", "what_changes": "the precursor"}, {"series": "Selective deposition: HfCl₄ [hafnium tetrachloride] on a layer of each inhibitor on bare Cu(111)", "what_changes": "the inhibitor"}], "method": {"slab": "The slab was cut from the bulk crystal, with 4 atomic layers. The lowest 2 are held at the bulk's places. Its pattern was then repeated in a wider cell. Learned potentials proposed the layer's packing. For this record DFT relaxed all but the 54 held atoms of the slab's 172 (Cu₁₀₈C₂₂H₃₈O₄), in a periodic cell of 13.08 by 13.08 Å at 120° (1.48 nm²) that is 25 Å high. Those atoms and that height are the full layer's.", "dft": "Plane-wave PAW DFT, with a cutoff of 540 eV (around which the plane waves fade out), a 2×2 mesh of k-points shifted from Γ by 0.5 and 0.5 of a step, Gaussian smearing of 0.2 eV and a dipole correction. Each gas is one molecule in a box, at the same cutoff. Structures were converged on r²SCAN+rVV10's own forces, to 0.05 eV/Å, or at worst 0.1, unless a doubt says otherwise, by our optimiser, in which a learned potential only chooses the next point. Each energy is then a single point with a search for lower electronic states, magnetic ones included. The values in optB88-vdW and rev-vdW-DF2 are such single points on r²SCAN+rVV10's structures, and not those methods' own minima or saddles.", "search": "The structures were proposed by the potential PET-MAD (PET-MAD-S 1.6, learned from r²SCAN without spin), with D3(BJ) added. For binding, the whole precursor was dropped on the layer from up to 32 starts, and the lowest were briefly annealed with the layer. A reaction's own start counts as bound too, unless the potential's way in to it has a hump that would hinder it. A lower start behind such a hump is noted, or listed as a reaction if it binds by over 1.8 eV. Each search's energies count from the lowest, in DFT, of a few forms of the layer alone, among them any lower one that it had itself made. These reactions were searched, unless a note says otherwise: the sort that is fastest on the clean face and up to two others, at the roomiest places that the layer leaves, and the likeliest of a few sorts of attack on the inhibitor. For each, the precursor was lowered into the layer from up to 32 starts, held with its bonds half made, and annealed. The lowest structures were climbed to saddles, or scanned along those bonds. Where the top was low, the precursor was also drawn back out by stages, to look for a higher point on its way in. DFT then converged the best path's top and its products, but didn't follow the path between them. A saddle has a negative curvature in DFT along the reacting bonds, and may have soft unstable motions besides. Where none was reached, the top is a structure that springs held, without the springs' energy, which can lie above or below the true saddle. Where the way in has a top too, the values are for the one whose free energy at 500 K is estimated to be higher, and each rate takes whichever is higher by its own method and temperature. A second learned potential also annealed some of the best structures, and its structure is used where DFT found that clearly lower. A lower pose or path, or another reaction altogether, may exist.", "states": "All of these are r²SCAN+rVV10's, unless a key names another method. An atom's number is its place in the cell, and a bonded neighbour is any atom within about 1.3 times the sum of the covalent radii, which at a saddle can be a mere contact. Energies count from the surface before the step, with any arriving gas far away. The dipole is the whole cell's, and is positive where its positive end is on top. The room above a site is the mean distance to the inhibitors' nearest heavy atom from points 1.5, 3 and 4.5 Å above it, each counted up to 6 Å. Positions are those of the precursor and the atoms that hold it, with the vacuum along +z.", "rates": "Rates are by transition-state theory, from each named method's energies on r²SCAN+rVV10's structures, with a value for each temperature. The spread is the range of the methods' logarithms. rev-vdW-DF2 and optB88-vdW are close kin, so their agreement shows little. Gases are ideal, with their translation, rigid rotation, symmetry number and spin. Vibrations from the clean face are r²SCAN+rVV10's harmonic ones for the same sort of state without the inhibitor, so they leave out any entropy that crowding takes. Estimated vibrations come from a rule of ours, which turns a gas's rigid motions into soft vibrations and is fitted to calculated ones, so their prefactors are only typical ones. On 919 calculated states, most of them outside that fit, it misses the free energy's thermal part by 12% on average (about 13-fold in a rate at 280 °C), and by far more with bulky ligands, so it's shifted to match a like calculated state where there is one. Every site is taken to cover 0.2 nm², to match the calculated one, to ignore its neighbours and to trap each molecule that strikes it while it's empty. Desorption follows from that by detailed balance. “At once” marks a constant over kT/h, about 10¹³ s⁻¹, where this theory fails and no spread is given. A reaction's rate is how fast an unreacted site is converted for good, if that were its only reaction. A product can fall back until its by-product leaves, or until a further step uses it up, which is assumed to take a second. Only the time that a site spends unreacted is counted, so a rate can exceed that step's. The rate includes the wait for a molecule, so it can't exceed the collisions, and methods that all reach that limit may still differ on the barrier. Tunnelling, other conformers and a weakly bound molecule's free gliding are left out, so the spread isn't the whole error. These are single steps on an ideal face, and not rates of growth."}, "known_errors": ["This method's transition states missed our check against measurements: r²SCAN+rVV10 put 18 of 19, mostly of small molecules on silicon and metals, lower against the gas than experiments do, and was off by 0.38 eV on average (76% of their mean size, or 3.7 decades in a rate at 250 °C), and rev-vdW-DF2 by 0.30 eV (59%). A second check judged r²SCAN+rVV10's mean errors by pass marks that we fixed beforehand. Its measurements are mostly of small molecules, and its desorptions mostly of weakly bound ones, near 200 K. The 55 free-energy barriers to desorption from metals were 22% off, mostly too high, which passes, but is no better than guessing one value for all (rev-vdW-DF2 was 30% off, mostly too low, and misses). Without Au and Ag r²SCAN+rVV10's error is 32%, which would miss. The 31 on bare oxides and graphite were 18% off, which passes (rev-vdW-DF2 was 29% off, and misses). The 20 prefactors of desorption were 1.5 decades off, mostly too high, which only just passes, but is no better than guessing one value for all. The 16 free-energy barriers to a first reaction on metals were 26% off, mostly too low, which misses (rev-vdW-DF2 was 26% off, mostly too low, and misses). The 14 free-energy barriers to a layer's decomposition on metals were 51% off, mostly too high, which misses, and is no better than guessing one value for all (rev-vdW-DF2 was 50% off, and misses). The worst was four times too high, in a perfect layer that left its fragments no free site, and 3 more layers gave no value. The 10 chances that a precursor reacts at a collision were 4.2 decades off, too high in 8, which misses, and is no better than guessing one value for all (rev-vdW-DF2 was 4.0 decades off, too high in 8, and misses). About half of those references are our estimates from the dose that saturates a face, whereas the calculation is for its best site. The 12 chances that H₂ or CH₄ reacts at a collision with a metal were 1.6 decades off, too high in 12, which passes (rev-vdW-DF2 was 1.0 decades off, too high in 10, and passes). The 43 full layers' densities were 27% off, which misses. On metals the outcome was right for 42 of 43 molecules that react on heating, and 18 of 27 that leave whole, which misses. Another 5 of its slowest cases hadn't ended. No rate was checked for a precursor of Mo, Ru or Hf, on a native oxide, or for any precursor on a layer.", "The layer is one packing in a small periodic cell, on an ideal slab, and a missing molecule repeats in every cell. A real layer has a range of gaps, and boundaries and dirt, and can spread aside to make room. A co-reactant can also change it, as by hydrolysing a silane's remaining ligands. So these numbers don't say whether a real film grows. No barrier in a layer has been checked against a measurement.", "Forty cases on layers were searched again, from another seed and with twice the effort. In r²SCAN+rVV10, 76 bound states moved by 0.06 eV on average (5% of the binding), and three were lower by 0.2 to 0.9 eV. 126 reactions' tops moved by 0.15 eV (13% of their mean distance from the gas's level): 12 were lower by 0.2 to 1.3 eV, and 14 higher by 0.2 to 1.0. So the fastest rate at 250 °C moved over a hundredfold on 17 of 75 faces. Both searches share their potentials and their rules for sites, and can miss the same path.", "Outside the rates, energies are electronic ones, extrapolated to no smearing, with no zero-point, thermal or entropy terms and no spin–orbit coupling. They hold for this slab and coverage, and the slab's size wasn't varied for this case.", "These are calculated steps on ideal slabs, and no forecast of whether or where a film grows, even where the methods agree. A rule that we built on such steps called 22 of 50 published cases of selective deposition rightly (44%), where always saying “no selectivity” gets 25."], "on_the_full_layer": {"the_layer_alone": {"room_above_the_roomiest_site_Å": 3.1, "work_function_eV": 3.3, "dipole_e_Å": 1.37}, "binding": {"doubts": ["Some of these results are doubtful; see the notes after them."], "value": {"quantity": "adsorption energy of the whole precursor, which is negative where it binds", "eV": {"r²SCAN+rVV10": -0.55, "optB88-vdW": -0.75, "rev-vdW-DF2": -0.48}, "agreement": "The slab's 3 methods with dispersion agree on the sign, and span 0.27 eV, or 49% of r²SCAN+rVV10's value."}, "held_by": "no bond or hydrogen bond, going by distances", "shortest_distances_Å": {"its Cl to the face's Cu": 3.51}, "height_of_its_Hf_above_the_undisturbed_layer's_highest_heavy_atom_Å": 0.4, "bader_charge_of_the_bound_molecule_e": -0.03, "notes_on_the_results": {"doubts": ["The search moved inhibitors by up to 1.8 Å across the face, and the energies include that. No barrier to those moves was calculated, so the layer may block more than this shows."]}}, "reactions": [{"sort": "scission of its Hf–Cl bond", "equation": "HfCl₄ → HfCl₃* + Cl*"}], "not_searched": ["No further reaction was searched, since in the learned potential the precursor reacts freely with the face itself."], "rates": {"celsius": [150, 250, 350], "gas_pressure_Pa": 10, "log10_collisions_with_a_site_per_second": [4.2, 4.1, 4.1], "the_whole_molecule": {"vibrations": "estimated", "entropy_of_adsorption_J_per_mol_K_at_250_C_and_1_bar": -164, "desorption": {"log10_prefactor_per_second_at_250_C": 16.5, "arrhenius_activation_energy_eV_at_250_C": {"r²SCAN+rVV10": 0.43, "rev-vdW-DF2": 0.37, "optB88-vdW": 0.64}, "log10_rate_constant_per_second": {"r²SCAN+rVV10": [11.3, 12.3, 13.0], "rev-vdW-DF2": [12.0, 12.9, "at once"], "optB88-vdW": [8.8, 10.3, 11.3], "spread": [3.2, 2.6, null]}}, "log10_share_of_sites_taken_if_it_did_not_react": {"r²SCAN+rVV10": [-7.1, -8.2, -8.9], "rev-vdW-DF2": [-7.9, -8.8, -9.4], "optB88-vdW": [-4.7, -6.2, -7.2], "spread": [3.2, 2.6, 2.2]}}, "reactions": [{"equation": "HfCl₄ → HfCl₃* + Cl*"}]}}, "on_the_layer_with_one_molecule_missing": {"the_layer_alone": {"room_above_the_roomiest_site_Å": 5.3, "work_function_eV": 3.8, "dipole_e_Å": 0.95}, "binding": {"value": {"quantity": "adsorption energy of the whole precursor, which is negative where it binds", "eV": {"r²SCAN+rVV10": -1.51, "optB88-vdW": -1.18, "rev-vdW-DF2": -1.04}, "agreement": "The slab's 3 methods with dispersion agree on the sign, and span 0.47 eV, or 31% of r²SCAN+rVV10's value."}, "held_by": "bonding of its Hf to the face's Cu and bonding of its Cl to the face's Cu", "shortest_distances_Å": {"its Hf to the face's Cu": 2.58, "its Cl to the face's Cu": 2.44}, "height_of_its_Hf_above_the_undisturbed_layer's_highest_heavy_atom_Å": -2.8, "bader_charge_of_the_bound_molecule_e": -0.34}, "reactions": [{"sort": "scission of its Hf–Cl bond", "equation": "HfCl₄ → HfCl₃* + Cl*", "outcome": "DFT converged a saddle, which in the learned potential leads from the whole precursor to the products. On the way in between the inhibitors, the potential found no hump that lay above both its own top of the reaction and a level 1.1 eV under the gas.", "values": [{"quantity": "energy of the saddle, from the layer and the gas apart", "eV": {"r²SCAN+rVV10": -1.38, "optB88-vdW": -1.03, "rev-vdW-DF2": -0.91}, "agreement": "The slab's 3 methods with dispersion agree on the sign, and span 0.47 eV, or 34% of r²SCAN+rVV10's value."}, {"quantity": "barrier, from the bound precursor to the saddle", "eV": {"r²SCAN+rVV10": 0.13, "optB88-vdW": 0.15, "rev-vdW-DF2": 0.13}, "agreement": "The slab's 3 methods with dispersion span 0.02 eV, or 15% of r²SCAN+rVV10's value."}, {"quantity": "that top less the same reaction's on the clean face, each from its own reactants apart, in its own cell and at its own best site, which needn't be the same one", "eV": {"r²SCAN+rVV10": -0.27, "optB88-vdW": -0.32, "rev-vdW-DF2": -0.27}, "agreement": "The slab's 3 methods with dispersion agree on the sign, and span 0.05 eV, or 19% of r²SCAN+rVV10's value."}, {"quantity": "reaction energy with all the products on the surface, from the layer and the gas apart", "eV": {"r²SCAN+rVV10": -1.49, "optB88-vdW": -1.11, "rev-vdW-DF2": -0.98}, "agreement": "The slab's 3 methods with dispersion agree on the sign, and span 0.51 eV, or 34% of r²SCAN+rVV10's value."}], "states": [{"state": "the reaction's top", "energy_eV": -1.38, "lengths_Å": {"Hf141–Cl143": 3.17, "Cl143–Cu105": 2.4}, "height_of_its_Hf_above_the_undisturbed_layer's_highest_heavy_atom_Å": -2.8, "bonded_neighbours_Å": {"Cu105": "Cl143 2.40, 9 Cu at 2.45 to 2.60, Hf141 2.91", "Hf141": "Cl145 2.34, Cl142 2.34, Cl144 2.35, Cu102 2.72, Cu106 2.78, Cu105 2.91", "Cl143": "Cu105 2.40, Cu85 2.44, Cu104 2.48"}, "bader_charges_e": {"Cu105": 0.01, "Hf141": 2.18, "Cl143": -0.59}, "work_function_eV": 4.23, "dipole_e_Å": 0.6}, {"state": "the products on the surface", "energy_eV": -1.49, "lengths_Å": {"Hf141–Cl143": 4.34, "Cl143–Cu105": 2.39}, "height_of_its_Hf_above_the_undisturbed_layer's_highest_heavy_atom_Å": -2.9, "bonded_neighbours_Å": {"Cu105": "Cl143 2.39, 9 Cu at 2.47 to 2.61", "Hf141": "Cl145 2.33, Cl142 2.33, Cl144 2.34, Cu102 2.53, Cu103 3.03, Cu98 3.17, Cu106 3.26", "Cl143": "Cu85 2.36, Cu105 2.39, Cu104 2.40"}, "bader_charges_e": {"Cu105": 0.13, "Hf141": 2.17, "Cl143": -0.57}, "work_function_eV": 4.16, "dipole_e_Å": 0.66}], "positions_Å": {"the reaction's top": "Cu85 2.91 5.00 12.18; Cu102 2.90 10.05 12.09; Cu104 0.72 6.30 12.16; Cu105 2.93 7.60 12.17; Cu106 5.08 8.81 12.10; Hf141 3.72 9.14 14.51; Cl142 5.15 7.64 15.61; Cl143 2.25 6.35 14.11; Cl144 4.75 11.17 15.09; Cl145 1.68 9.43 15.62"}}], "not_searched": ["No further reaction was searched, since in the learned potential the precursor reacts freely with the face itself."], "rates": {"celsius": [150, 250, 350], "gas_pressure_Pa": 10, "log10_collisions_with_a_site_per_second": [4.2, 4.1, 4.1], "the_whole_molecule": {"vibrations": "estimated", "entropy_of_adsorption_J_per_mol_K_at_250_C_and_1_bar": -171, "desorption": {"log10_prefactor_per_second_at_250_C": 16.8, "arrhenius_activation_energy_eV_at_250_C": {"r²SCAN+rVV10": 1.45, "rev-vdW-DF2": 0.98, "optB88-vdW": 1.12}, "log10_rate_constant_per_second": {"r²SCAN+rVV10": [-0.4, 2.9, 5.1], "rev-vdW-DF2": [5.2, 7.4, 8.9], "optB88-vdW": [3.5, 6.1, 7.8], "spread": [5.6, 4.5, 3.8]}}, "log10_share_of_sites_taken_if_it_did_not_react": {"r²SCAN+rVV10": [0.0, 0.0, -1.1], "rev-vdW-DF2": [-1.1, -3.3, -4.9], "optB88-vdW": [-0.1, -2.0, -3.7], "spread": [1.1, 3.3, 3.8]}}, "reactions": [{"equation": "HfCl₄ → HfCl₃* + Cl*", "note": "By r²SCAN+rVV10 at 150 °C its product mostly falls back, so its rate rests on the assumed further step, and would be higher if that is quicker, as when its parts move apart on the metal or one of them desorbs.", "vibrations": "from the clean face and estimated", "over_its_transition_state_from_the_bound_molecule": {"log10_prefactor_per_second_at_250_C": 13.1, "arrhenius_activation_energy_eV_at_250_C": {"r²SCAN+rVV10": 0.17, "rev-vdW-DF2": 0.18, "optB88-vdW": 0.2}, "log10_rate_constant_per_second": {"r²SCAN+rVV10": [11.0, 11.4, 11.7], "rev-vdW-DF2": [11.0, 11.4, 11.7], "optB88-vdW": [10.8, 11.2, 11.5], "spread": [0.2, 0.2, 0.2]}}, "log10_reverse_rate_constant_per_second": {"r²SCAN+rVV10": [11.0, 11.2, 11.4], "rev-vdW-DF2": [11.3, 11.5, 11.6], "optB88-vdW": [11.2, 11.4, 11.5], "spread": [0.3, 0.3, 0.2]}, "log10_rate_of_first_reaching_its_product_per_site_per_second": {"r²SCAN+rVV10": [4.2, 4.1, 4.1], "rev-vdW-DF2": [4.2, 4.1, 4.1], "optB88-vdW": [4.2, 4.1, 4.1], "spread": [0.0, 0.0, 0.0]}, "log10_rate_per_site_per_second": {"r²SCAN+rVV10": [0.0, 0.2, -0.8], "rev-vdW-DF2": [-1.4, -3.4, -4.8], "optB88-vdW": [-0.5, -2.2, -3.7], "spread": [1.4, 3.6, 4.0]}}]}}, "run_times": ["annealing of the layer with the learned potential PET-MAD and D3(BJ), 2 runs (140 to 172 atoms): 351 to 1,108 s each on 16 vCPUs (AMD EPYC, Intel Xeon).", "search for the precursor's poses on the layer with the learned potential PET-MAD and D3(BJ), 2 runs (145 to 177 atoms): 601 to 1,024 s each on 16 vCPUs (Intel Xeon).", "search for the precursor's reaction in the layer with the learned potential PET-MAD and D3(BJ), 2 runs (145 to 177 atoms): 3,216 to 4,386 s each on 16 vCPUs (AMD EPYC, Intel Xeon).", "r²SCAN+rVV10 relaxation of a molecule in the DFT code, with the learned potential PET-MAD choosing the steps (5 atoms): 19 s on 8 vCPUs (AMD EPYC).", "r²SCAN+rVV10 single point of a molecule in the DFT code, with a search for lower electronic states (5 atoms): 35 s on 8 vCPUs (AMD EPYC).", "r²SCAN+rVV10 relaxation, with the learned potential PET-MAD choosing the steps, 11 runs (140 to 177 atoms): 68 to 1,214 s each on 16 vCPUs (AMD EPYC, Intel Xeon).", "anneals by molecular dynamics, and relaxations with a learned potential, and not DFT, 6 runs (145 to 177 atoms): 158 to 209 s each on one shared H100.", "r²SCAN+rVV10 single point, with a search for lower electronic states, 8 runs (140 to 177 atoms): 986 to 4,854 s each on 16 vCPUs (AMD EPYC, Intel Xeon).", "r²SCAN+rVV10 search for a saddle in the DFT code, with the learned potential PET-MAD choosing the steps, 4 runs (145 to 177 atoms): 352 to 3,318 s each on 16 vCPUs (AMD EPYC, Intel Xeon).", "rev-vdW-DF2 single point, with a search for lower electronic states, 8 runs (140 to 177 atoms): 547 to 1,861 s each on 16 vCPUs (AMD EPYC, Intel Xeon).", "optB88-vdW single point, with a search for lower electronic states, 8 runs (140 to 177 atoms): 642 to 3,712 s each on 16 vCPUs (AMD EPYC, Intel Xeon).", "rev-vdW-DF2 single point of a molecule in the DFT code, with a search for lower electronic states (5 atoms): 25 s on 8 vCPUs (AMD EPYC).", "optB88-vdW single point of a molecule in the DFT code, with a search for lower electronic states (5 atoms): 25 s on 8 vCPUs (AMD EPYC)."]}